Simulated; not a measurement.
{"formula": "Li4Ta3NbO12", "space_group": "R3", "property": "spontaneous polarisation and its reversal", "method": {"name": "r²SCAN, by the Berry phase along a path from a relaxed non-polar structure, at 0 K", "program": "The DFT code, with our own scripts for that structure, the path, the branch and the barrier", "known_error": "In our tests on 22 ferroelectric phases, the polarisation at 0 K was typically 28% from the one measured at finite temperature and usually too high, by half or more in all five with barriers under 5 meV per atom. At worst it was 6.6 times the measured one in SrBi₂Ta₂O₉ and 3.5 times in Sn₂P₂S₆, or 1.9 and 2.3 times other published values, which we took up only after seeing those misses. No measurement tests the barrier or the field."}, "notes": ["The polarisation is the change from the reference, a non-polar structure halfway to the reversed crystal, on the one branch that the Berry phase follows over 6 points of a path from there to the crystal, which are interpolated and not relaxed. It is the charge that this route carries, and one that moves other atoms, or turns whole molecules, can give another size or the opposite sign.", "The reference was relaxed with its symmetry held, and is given with its own axes, origin and order of sites.", "The shifts of the crystal's sites run from the reference to the crystal, and are measured from the mean of the O atoms.", "The reference is the top of the path. Another route could be easier.", "The ideal field comes from the path's steepest slope of the energy against the polarisation, with the whole crystal turning over at once. Real crystals switch at far lower fields, by moving the walls between domains, if they don't break down first.", "Of five far references that were found, DFT was given only the two that a learned potential, PET-OMat, chose after relaxing each itself. No value here is the potential's.", "The values leave out spin–orbit coupling.", "The remaining notes are on the crystal's structure and ground state.", "In a wide-gap oxide of Ti, V, Nb, Ta, Mo or W, the gap in r²SCAN is typically 0 to 15% below the measured edge of absorption, by our tests."], "caution": "Some of these results are doubtful; see the notes after them.", "values": {"spontaneous_polarisation_μC_per_cm2": 66.6, "switching_barrier_upper_bound_meV_per_atom": 17.5, "polar_well_depth_upper_bound_meV_per_atom": 17.5, "ideal_switching_field_upper_bound_MV_per_cm": 9.3, "its_components_along_the_axes_μC_per_cm2": {"c": -66.6}, "quanta_between_branches_μC_per_cm2": {"c": 210}, "shifts_along_the_polarisation_Å": {"Li1": 0.24, "Li2": 1.08, "Li3": 0.32, "Li4": 1.05, "Ta1": 0.22, "Ta2": 0.22, "Ta3": 0.22, "Nb": 0.23, "O1": -0.03, "O2": 0.03, "O3": 0.03, "O4": -0.03}, "reference_band_gap_eV": 3.5, "reference_energy_above_the_crystal_meV_per_atom": 17.5, "reference_structure": {"space_group": "R-3", "cell": {"a": 5.165, "c": 27.475}, "sites": [["Li", "6c", 0, 0, 0.1396], ["Li", "6c", 0, 0, 0.3619], ["Ta", "3a", 0, 0, 0], ["Ta", "6c", 0, 0, 0.2501], ["Nb", "3b", 0, 0, 0.5], ["O", "18f", 0.005, 0.3802, 0.3739], ["O", "18f", 0.0057, 0.3808, 0.8739]]}}, "structure": {"cell": {"a": 5.136, "c": 27.638}, "sites": [["Li", "3a", 0, 0, 0], ["Li", "3a", 0, 0, 0.2489], ["Li", "3a", 0, 0, 0.4987], ["Li", "3a", 0, 0, 0.7482], ["Ta", "3a", 0, 0, 0.1405], ["Ta", "3a", 0, 0, 0.3905], ["Ta", "3a", 0, 0, 0.8904], ["Nb", "3a", 0, 0, 0.6402], ["O", "9b", 0.0459, 0.7025, 0.3567], ["O", "9b", 0.0469, 0.3439, 0.1067], ["O", "9b", 0.0469, 0.3436, 0.6066], ["O", "9b", 0.0471, 0.703, 0.8567]], "relaxed_in": "r²SCAN", "starting_structure": "an ordered model of a disordered alloy, made by putting other elements into a structure from the Materials Project or the Crystallography Open Database and relaxing it with the learned potential PET-OMat"}, "ground_state": {"method": "r²SCAN", "program": "dft", "energy_above_hull_meV_per_atom": 1, "magnetic_order": "none"}, "notes_on_the_results": {"notes": ["The path has a gap at every point that was calculated.", "Another reference, in space group R32, lies 384 meV per atom above the crystal. Its unrelaxed path's barrier is 410 meV per atom. By that route the polarisation would be 144 μC/cm² along +c, since other atoms end in other places, and so more or less charge is carried across the crystal.", "The search went on to far references, which take a large shear, or a shift of over 1.2 Å for some atom or 0.56 Å as a root mean square. Their paths' values are printed only for comparison, since a real crystal may well not switch by so long a route.", "A far one, in space group R-3m, lies 151 meV per atom above the crystal. Its unrelaxed path's barrier is 151 meV per atom, and it carries 66.6 μC/cm².", "A far one, in space group C2/m, lies 129 meV per atom above the crystal. It gives no polarisation, since the electrons' state and its Berry phase couldn't be followed smoothly to it."]}, "run_times": {"this_property": ["r²SCAN relaxation, 4 runs (20 atoms): from 10 s (49 k-points, 8 steps) to 28 s (60 k-points, 18 steps) on 16 vCPUs (AMD EPYC), summing to 66 s.", "r²SCAN relaxation, 3 runs (20 atoms): from 9 s (32 k-points, 2 steps) to 24 s (49 k-points, 10 steps) on 4 vCPUs (AMD EPYC), summing to 52 s.", "r²SCAN single point (20 atoms, 196 k-points): 4 s on 16 vCPUs (AMD EPYC).", "r²SCAN single point, 2 runs (20 atoms, 196 k-points): 13 to 17 s each on 4 vCPUs (AMD EPYC).", "r²SCAN single point with band energies, 3 runs (20 atoms): from 6 s (49 k-points, bands at 48 k-points) to 11 s (32 k-points, bands at 154 k-points) on 16 vCPUs (AMD EPYC), summing to 24 s.", "r²SCAN single point with band energies, 7 runs (20 atoms): from 7 s (32 k-points, bands at 3 k-points) to 16 s (49 k-points, bands at 36 k-points) on 4 vCPUs (AMD EPYC), summing to 82 s.", "r²SCAN single point with Berry-phase polarisation, 8 runs (20 atoms): from 28 s (5×5×5 k-mesh) to 55 s (6×6×6 k-mesh) on 4 vCPUs (AMD EPYC), summing to 5.5 min.", "r²SCAN single point with Berry-phase polarisation, 35 runs (20 atoms, 6×6×6 k-mesh): 17 to 79 s each on 16 vCPUs (AMD EPYC), summing to 28 min.", "The learned potential PET-OMat, screening of polarisation-switching paths (20 atoms, 5 paths): 37 s on 4 vCPUs (AMD EPYC).", "Together these used 8.4 vCPU-hours."]}}